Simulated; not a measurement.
{"formula": "CuAuBr4", "space_group": "C2/c", "property": "refractive index and optical absorption", "method": {"name": "r²SCAN+rVV10 by independent particles, moved to HSE06's gap, without excitons, local fields, phonons or spin–orbit coupling", "program": "dft"}, "notes": ["If this gap lies between the filled and the empty d levels of Au and Cu, HSE06 may overstate it, since in pyrite it sets such levels over 1 eV farther apart than GW does (Zhang and Jiang, 2021, Front. Chem. 9, 747972). The onsets would then be too high, and the index too low.", "The onsets share the error of HSE06's gap. In our one test on a compound with trivalent Cu, Ag or Au, the mixed-valent AgO, HSE06's gap was a few tenths of an eV narrower than the measured one, though it often overstates other metals' gaps between d levels.", "Coordinates of k are in the reciprocal axes of the conventional cell.", "The remaining notes are on the crystal's structure and ground state.", "r²SCAN binds monovalent Cu in halides too weakly against divalent Cu and the metal, by 0.3 to 0.5 eV for each Cu atom in our tests against measurement. So it makes the real CuCl, CuBr and CuI unstable, and halides with less Cu too stable.", "r²SCAN+rVV10 puts Cu's and Ag's filled d levels too high, so such a compound's gap is typically 1 to 2 eV too narrow, and can close."], "caution": "Some of these results are doubtful; see the notes after them.", "structure": {"cell": {"a": 12.936, "b": 4.172, "c": 12.971, "beta": 109.7}, "sites": [["Cu", "4e", 0, 0.4366, 0.25], ["Au", "4a", 0, 0, 0], ["Br", "8f", 0.1171, 0.3377, 0.6546], ["Br", "8f", 0.125, 0.1194, 0.3967]], "relaxed_in": "r²SCAN+rVV10", "starting_structure": "a calculated one, made by putting other elements into a structure from the Materials Project or the Crystallography Open Database and relaxing it with the learned potential PET-OMat"}, "values": {"refractive_index_at_long_wavelengths": 2.97, "electronic_permittivity": 8.79, "refractive_index_at_589_nm": 1.63, "refractive_index_at_589_nm_by_polarisation": {"at 24° from a": 0.94, "along b": 1.87, "at 44° from c": 2.13}, "birefringence_at_long_wavelengths": 0.985, "birefringence_at_589_nm": 1.193, "abbe_number": null, "onset_of_direct_absorption_at_1_per_μm_eV": 0.98, "onset_above_band_gap_eV": 0.2, "onset_of_direct_absorption_at_10_per_μm_eV": 1.18, "direct_absorption_at_589_nm_per_μm": 17, "efficiency_of_an_ideal_solar_cell_0.5_μm_thick_by_direct_absorption_percent": 22.9}, "ground_state": {"method": "r²SCAN+rVV10", "program": "dft", "energy_above_hull_meV_per_atom": 28, "magnetic_order": "none"}, "notes_on_the_results": {"notes": ["The shift to HSE06's gap, of 0.68 eV, is probably set by d or f levels. It would then be false for the other transitions, and this spectrum far from the real one.", "Every transition is moved up by 0.68 eV, which makes the least direct gap 0.90 eV, as in HSE06. The band gap in HSE06 is 0.78 eV, and without phonons nothing is absorbed between the two.", "The transition across r²SCAN+rVV10's least direct gap, at the zone-boundary point k = (1, 0, 0), is forbidden or nearly so: its Kane energy 2|p|²/m is under 0.01 eV. No transition at that point up to 3.0 eV higher has a mean Kane energy of 1 eV.", "Some polarisation reaches 1 per μm at 0.97 eV, and at 1.07 eV all of them do, a spread of 0.10 eV. The first polarisation lies at 17° from c and the last at 36° from a, 90° apart.", "Up to 8 eV, the mean ε₂, smoothed by 0.1 eV, has 5 peaks, of which the lowest in energy and the most prominent are 11 at 1.5 eV, 4.7 at 2.4 eV, 3.4 at 3.6 eV and 4.0 at 4.9 eV.", "Light of 589 nm lies above the direct gap, so the index there is the real part of a complex one, which we haven't tested and which can change fast with the wavelength. The mean index doesn't rise from 656 nm to 486, where it is 2.02 and 1.20, so it has no Abbe number.", "Sunlight (AM1.5G) offers 55.5 mA/cm² above the band gap of 0.78 eV, of which a film 500 nm thick on a mirror, with no reflection at its front, absorbs 49.8 by direct transitions. With only the radiative loss of a perfect absorber with that gap, a film's efficiency would be 22.9%. That is as uncertain as the absorption near the edge.", "The shift exceeds the gap that it corrects, so the strength of the absorption near the edge is uncertain. Local fields would lower the index and the absorption most for light polarised perpendicular to its layers. In our tests on four layered semiconductors, that index less the one within the layers was 0.2 to 0.6 too high, so a large birefringence may be half the real one, and a small one many times too small or of the wrong sign. If p, d or f levels of Au form a band edge, spin–orbit coupling mixes them, which can brighten a weak or forbidden transition, though not one that parity forbids, and can shrink the spread between polarisations.", "In hindsight, the test on AgO probably shows no error of HSE06's.", "The remaining notes are on the crystal's structure and ground state.", "Another structure of this formula, one from Alexandria in space group C2/c too but with its atoms arranged differently, lies 13 meV per atom below the crystal."], "on_the_method": {"known_error": "In our test on pyrite, in which so large a shift was set by d levels, this method put the edge of absorption over 1 eV too high."}}, "run_times": {"this_property": ["HSE06 single point with band energies, 2 runs (12 atoms, 54 k-points): 26 s (bands at 5 k-points) and 32 s (bands at 6 k-points) on 16 vCPUs.", "HSE06 single point (12 atoms, 54 k-points): 15 s on 16 vCPUs (AMD EPYC).", "r²SCAN+rVV10 single point with independent-particle optics (12 atoms, 225 k-points, 126 bands, k·p interpolation between the k-points): 22 s on 16 vCPUs (AMD EPYC).", "r²SCAN+rVV10 single point with independent-particle optics (12 atoms, 225 k-points, 1 k-point for the optics, 16 empty bands): 17 s on 16 vCPUs (AMD EPYC).", "Together these used 30 vCPU-minutes."]}}